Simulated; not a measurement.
{"material": "Pb(001) on Ta-ended TaN(10−12) (tungsten carbide structure)", "family": "metal films on conducting carbides and nitrides", "design": {"metal": "Pb(001)", "substrate": "theta-TaN(10-12):Ta"}, "interface": "Pb(001) on Ta-ended TaN(10−12) (tungsten carbide structure)", "metal_structure": "fcc", "model": "A clean film on a clean face, at 0 K. It is strained to a common cell with at least six of its atoms to a layer, and never to a smaller one or a multiple of that, even where the two lattices match, so it usually meets the face at many different sites. The work of adhesion is the work to part them, or twice the metal's surface energy if that is less. The contact angle follows from it by the Young–Dupré equation.", "method": "r²SCAN+rVV10 with PAW at 450 eV, in the DFT code. The learned potential PET-MAD searched for the face's reconstruction and the film's placing, and DFT relaxed the lowest that it found, with the ceramic's lower half held and the film's outer layers rigid. There is no dipole correction. Each material's crystal and surface energy, and an insulator's band edges, were calculated once beforehand, and aren't among this design's timed runs.", "check_against_measurements": {"summary": "The work of adhesion was compared with published wetting, mostly read at second hand (Samsonov 1980, Xiao 1996, Nicholas 1998, Frage 2002, and others). Nearly all is of liquid drops, whose works were divided by 0.78, the median ratio of the liquids' measured tensions to the calculated surface energies. Only six pairs on these crystals were scored, too few for a verdict. Changes between Ag, Cu, Co and Ni on TiN were 0.89 J/m² off, against 1.68 for predicting none. The one change of substrate was 2.7 J/m² off, against a single doubtful angle for Co on ZrN, so the least change is supported only for a change of metal. On TiN and TiC, Ag, Cu, Co and Sn came out 0.5 to 1.2 J/m² too high. Pairs that reacted in the laboratory or were disputed were left out, though some are allowed here, such as Co on TiC. The angle was not scored, and the height is unchecked. Those six are all on the rock salt structure. Two that were found later, Cu on Mo₂C and Ag on Ti₂SnC, were missed by 0.1 and 0.2 J/m². The second was calculated to wet fully, so its value is just twice silver's surface energy. The other structures are unchecked, as are films of Sb, Bi and compounds.", "properties": {"work of adhesion": {"bar": "missed, with an error in a change of 1.30 J/m² where at most 0.45 was allowed, on 4 independent changes where 8 were needed", "least_change_taken_as_resolved": "1.5 J/m²"}}}, "warnings": ["This face's ending names its highest atoms, or an ionic crystal's highest cation, which needn't make up its whole outer plane."], "work_of_adhesion_J_per_m2": 0.93, "work_to_part_J_per_m2": 2.16, "work_to_part_before_sides_relax_J_per_m2": 2.66, "work_to_part_by_PET_MAD_J_per_m2": 2.08, "given_back_as_sides_relax_J_per_m2": {"film": 0.4, "ceramic": 0.1}, "contact_angle_degrees": 0, "metal_surface_energy_J_per_m2": 0.47, "ceramic_surface_energy_mean_of_both_faces_J_per_m2": 3.75, "first_layer_above_highest_ceramic_atom_angstrom": 2.15, "first_layer_to_nearest_ceramic_atom": {"Pb–N": {"least_angstrom": 3.24, "mean_angstrom": 3.67, "film_atoms": 7, "film_atoms_near_the_least": 3, "near_means_within_angstrom": 0.35}, "Pb–Ta": {"least_angstrom": 2.88, "mean_angstrom": 2.98, "film_atoms": 7, "film_atoms_near_the_least": 7, "near_means_within_angstrom": 0.35}}, "in_the_top_angstrom_of_a_cell_of_the_bare_face": "1 Ta and 1 N", "area_angstrom2": 85.5, "film_principal_strains": [0.0597, -0.0609], "angle_as_laid_between_film_shortest_in_plane_bond_and_face_shortest_repeat_degrees": 14.0, "k_mesh": [3, 3, 1], "crystals": ["TaN is indexed in P-6m2, with a = 2.930 Å, c = 2.880 Å, as DFT relaxed it. It started from the Crystallography Open Database's entry 1538016, which PET-MAD relaxed first."], "structure_relaxed_by_PET_MAD": {"cell_angstrom": [[-7.844, -2.618, 0.0], [1.27, -10.473, 0.0], [0.0, 0.0, 29.262]], "elements": ["N", "N", "N", "N", "N", "Ta", "Ta", "Ta", "Ta", "Ta", "N", "N", "N", "N", "N", "Ta", "Ta", "Ta", "Ta", "Ta", "N", "N", "N", "N", "N", "Ta", "Ta", "Ta", "Ta", "Ta", "N", "N", "N", "N", "N", "Ta", "Ta", "Ta", "Ta", "Ta", "N", "N", "N", "N", "N", "Ta", "Ta", "Ta", "Ta", "Ta", "N", "N", "N", "N", "N", "Ta", "Ta", "Ta", "Ta", "Ta", "N", "N", "N", "N", "N", "Ta", "Ta", "Ta", "Ta", "Ta", "Pb", "Pb", "Pb", "Pb", "Pb", "Pb", "Pb", "Pb", "Pb", "Pb", "Pb", "Pb", "Pb", "Pb", "Pb", "Pb", "Pb", "Pb", "Pb", "Pb", "Pb", "Pb", "Pb", "Pb", "Pb", "Pb", "Pb", "Pb"], "positions_angstrom": [[-2.462, -3.681, 5.5], [-1.148, -1.063, 5.5], [-6.406, -11.536, 5.5], [-5.092, -8.918, 5.5], [-3.777, -6.3, 5.5], [-6.61, -9.795, 6.269], [-5.296, -7.176, 6.269], [-3.981, -4.558, 6.269], [-2.666, -1.94, 6.269], [-0.081, -9.795, 6.269], [-7.166, -6.237, 6.782], [-5.852, -3.619, 6.782], [-3.266, -11.474, 6.782], [-1.952, -8.855, 6.782], [-0.637, -6.237, 6.782], [-1.241, -4.294, 7.394], [0.074, -1.676, 7.394], [-5.185, -12.149, 7.394], [-3.871, -9.531, 7.394], [-2.556, -6.913, 7.394], [-5.872, -8.526, 8.01], [-4.557, -5.908, 8.01], [-3.243, -3.289, 8.01], [-1.928, -0.671, 8.01], [0.657, -8.526, 8.01], [0.033, -6.573, 8.775], [-6.497, -6.573, 8.775], [-5.182, -3.955, 8.775], [-3.867, -1.337, 8.775], [-1.282, -9.192, 8.775], [-0.591, -2.982, 9.154], [-7.12, -2.982, 9.154], [-4.535, -10.837, 9.154], [-3.22, -8.218, 9.154], [-1.906, -5.6, 9.154], [-5.167, -8.879, 10.017], [-3.854, -6.262, 10.022], [-2.534, -3.646, 10.01], [-1.218, -1.026, 10.009], [-6.478, -11.499, 10.009], [-7.106, -7.909, 10.475], [-5.794, -5.294, 10.472], [-4.475, -2.673, 10.45], [-1.888, -10.524, 10.45], [-0.578, -7.904, 10.458], [-1.224, -5.945, 11.277], [0.093, -3.333, 11.279], [-6.436, -3.33, 11.265], [-3.841, -11.178, 11.242], [-2.534, -8.562, 11.257], [-4.491, -7.587, 11.728], [-3.178, -4.966, 11.72], [-1.856, -2.345, 11.696], [0.729, -10.2, 11.704], [-5.798, -10.2, 11.702], [-6.458, -8.246, 12.578], [-5.149, -5.619, 12.581], [-3.821, -2.998, 12.535], [-1.239, -10.856, 12.546], [0.077, -8.239, 12.54], [-0.544, -4.663, 12.855], [-7.079, -4.64, 12.839], [-5.73, -2.018, 12.805], [-3.126, -9.899, 12.818], [-1.842, -7.279, 12.838], [-2.431, -5.333, 13.762], [-1.107, -2.701, 13.736], [-7.618, -2.696, 13.73], [-5.003, -10.616, 13.71], [-3.703, -7.999, 13.747], [-7.264, -10.179, 15.538], [-8.38, -13.428, 15.764], [-8.377, -16.748, 16.43], [-9.274, -19.979, 16.406], [-11.568, -12.669, 16.301], [-3.702, -14.269, 15.279], [-4.827, -17.357, 15.406], [-4.884, -8.101, 18.66], [-5.598, -11.516, 18.662], [-6.368, -14.738, 18.634], [-6.907, -18.154, 18.827], [-8.956, -11.051, 18.736], [-9.881, -14.467, 18.596], [-10.909, -17.757, 18.396], [-6.95, -9.662, 21.286], [-7.708, -13.028, 21.286], [-8.465, -16.395, 21.286], [-9.223, -19.761, 21.286], [-11.251, -12.654, 21.286], [-4.165, -13.402, 21.286], [-4.922, -16.769, 21.286], [-4.8, -8.166, 23.762], [-5.557, -11.532, 23.762], [-6.315, -14.899, 23.762], [-7.072, -18.265, 23.762], [-9.1, -11.158, 23.762], [-9.858, -14.524, 23.762], [-10.616, -17.891, 23.762]]}, "structure_relaxed_by_DFT": {"cell_angstrom": [[-7.844, -2.618, 0.0], [1.27, -10.473, 0.0], [0.0, 0.0, 29.262]], "elements": ["N", "N", "N", "N", "N", "Ta", "Ta", "Ta", "Ta", "Ta", "N", "N", "N", "N", "N", "Ta", "Ta", "Ta", "Ta", "Ta", "N", "N", "N", "N", "N", "Ta", "Ta", "Ta", "Ta", "Ta", "N", "N", "N", "N", "N", "Ta", "Ta", "Ta", "Ta", "Ta", "N", "N", "N", "N", "N", "Ta", "Ta", "Ta", "Ta", "Ta", "N", "N", "N", "N", "N", "Ta", "Ta", "Ta", "Ta", "Ta", "N", "N", "N", "N", "N", "Ta", "Ta", "Ta", "Ta", "Ta", "Pb", "Pb", "Pb", "Pb", "Pb", "Pb", "Pb", "Pb", "Pb", "Pb", "Pb", "Pb", "Pb", "Pb", "Pb", "Pb", "Pb", "Pb", "Pb", "Pb", "Pb", "Pb", "Pb", "Pb", "Pb", "Pb", "Pb", "Pb"], "positions_angstrom": [[-2.462, -3.681, 5.5], [-1.148, -1.063, 5.5], [-6.406, -11.536, 5.5], [-5.092, -8.918, 5.5], [-3.777, -6.3, 5.5], [-6.61, -9.795, 6.269], [-5.296, -7.176, 6.269], [-3.981, -4.558, 6.269], [-2.666, -1.94, 6.269], [-0.081, -9.795, 6.269], [-7.166, -6.237, 6.782], [-5.852, -3.619, 6.782], [-3.266, -11.474, 6.782], [-1.952, -8.855, 6.782], [-0.637, -6.237, 6.782], [-1.241, -4.294, 7.394], [0.074, -1.676, 7.394], [-5.185, -12.149, 7.394], [-3.871, -9.531, 7.394], [-2.556, -6.913, 7.394], [-5.872, -8.526, 8.01], [-4.557, -5.908, 8.01], [-3.243, -3.289, 8.01], [-1.928, -0.671, 8.01], [0.657, -8.526, 8.01], [0.033, -6.573, 8.775], [-6.497, -6.573, 8.775], [-5.182, -3.955, 8.775], [-3.867, -1.337, 8.775], [-1.282, -9.192, 8.775], [-0.591, -2.982, 9.154], [-7.12, -2.982, 9.154], [-4.535, -10.837, 9.154], [-3.22, -8.218, 9.154], [-1.906, -5.6, 9.154], [-5.163, -8.879, 10.004], [-3.852, -6.26, 10.014], [-2.534, -3.644, 10.006], [-1.217, -1.026, 9.998], [-6.477, -11.499, 9.998], [-7.104, -7.908, 10.458], [-5.79, -5.288, 10.462], [-4.472, -2.671, 10.453], [-1.885, -10.523, 10.446], [-0.579, -7.902, 10.446], [-1.224, -5.94, 11.248], [0.099, -3.328, 11.25], [-6.429, -3.324, 11.251], [-3.841, -11.175, 11.233], [-2.532, -8.558, 11.238], [-4.482, -7.586, 11.723], [-3.172, -4.96, 11.722], [-1.846, -2.34, 11.687], [0.734, -10.196, 11.686], [-5.795, -10.2, 11.679], [-6.455, -8.239, 12.557], [-5.145, -5.618, 12.581], [-3.816, -2.984, 12.552], [-1.227, -10.852, 12.546], [0.08, -8.231, 12.535], [-0.537, -4.659, 12.841], [-7.084, -4.63, 12.832], [-5.746, -2.01, 12.812], [-3.124, -9.894, 12.821], [-1.827, -7.277, 12.833], [-2.408, -5.347, 13.734], [-1.102, -2.7, 13.691], [-7.652, -2.665, 13.706], [-5.041, -10.579, 13.674], [-3.693, -8.005, 13.728], [-7.146, -10.589, 15.68], [-8.306, -13.672, 15.781], [-8.298, -16.875, 16.343], [-9.301, -19.984, 16.37], [-11.62, -12.635, 16.284], [-3.642, -14.361, 15.315], [-4.778, -17.434, 15.427], [-4.875, -8.169, 18.665], [-5.515, -11.581, 18.722], [-6.3, -14.814, 18.634], [-6.971, -18.228, 18.816], [-8.907, -11.147, 18.608], [-9.829, -14.504, 18.452], [-10.817, -17.866, 18.412], [-6.962, -9.702, 21.21], [-7.719, -13.068, 21.21], [-8.477, -16.435, 21.21], [-9.234, -19.801, 21.21], [-11.262, -12.694, 21.21], [-4.176, -13.442, 21.21], [-4.934, -16.809, 21.21], [-4.811, -8.206, 23.687], [-5.569, -11.572, 23.687], [-6.326, -14.938, 23.687], [-7.084, -18.305, 23.687], [-9.112, -11.198, 23.687], [-9.87, -14.564, 23.687], [-10.627, -17.931, 23.687]]}, "work_of_adhesion_is_capped": "The calculated work to part is larger than the metal's own work of cohesion, so the work of adhesion is the latter. The work to part is the interface's, and a margin of under about 0.1 J/m² doesn't settle which would break first.", "run_times": ["search of a film's placings with PET-MAD (98 atoms): 132 s on 16 vCPUs (AMD EPYC).", "r²SCAN+rVV10 relaxation of a slab, 5 runs (28 to 98 atoms): 41 to 324 s each on 16 vCPUs (AMD EPYC)."]}